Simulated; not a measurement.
{"material": "amorphous Hf₂Sc₂O₇ on GaN", "family": "amorphous insulators on GaN and silicon carbide", "design": {"channel": "GaN", "host": "Hf", "guest": "Sc", "share": 0.5, "nitrogen": 0}, "what": "one cell of amorphous Hf₂Sc₂O₇", "formula": "Hf18Sc18O63", "method": "Quenched from the melt with the learned potential PET-MAD, which also gave the vibrations, and relaxed with its cell in r²SCAN (our DFT code). The gap with vibrations is from one snapshot, so its difference from the gap at rest is noisy. A gap is at Γ. It passes over one filled level for every 20 anions, and up to as many empty ones that are spread over fewer than ten atoms. The optical permittivity is from r²SCAN in VASP.", "check_against_measurements": {"summary": "Barriers for holes were compared with 18 photoemission values from three groups, mostly of simple oxides on GaN. A change of insulator within one group's values was 0.63 eV off, against 1.03 eV for predicting no change, but among the metal oxides alone it was hardly better than predicting no change. Barriers for electrons failed the same check (1.6 eV off, no better than no change), and oxynitrides, the interface's own dipole and the other properties are unchecked.", "properties": {"barrier for holes": {"bar": "missed, with an error in a change of 0.63 eV, where 0.5 was allowed and predicting no change gives 1.03", "least_change_taken_as_resolved": "0.65 eV"}}, "failed": {"barrier for electrons": "an error in a change of 1.63 eV, against a bar of 0.50 and 1.60 for predicting no change"}}, "known_limit": "Against 12 measured cases on GaN and SiC, ten of this method's conduction edges were within about 0.8 eV, as often high as low. MgO's was about 3 eV too low, and that of an oxide of Al and Ti 1.5 eV too high. So a change in the barrier for electrons between insulators was no better than predicting none.", "caveats": ["By our own rule, a cell is partly crystallised if its cations' strongest Bragg peak is over half a perfect crystal's. Glassy ones have 0.15 to 0.4 of it, and some lie between.", "The hybrid's gaps of these glasses can miss those of real films by about 2 eV either way. Silica's is 9.9 eV against a measured 8.9 (Afanas'ev and Stesmans, 2000), and MgO's barriers on GaN are 2.3 eV for holes and 0.1 for electrons, against a measured 1.2 and 2.8 (Supardan and colleagues, 2019)."], "quench_ps": 13.8, "partly_crystallised": false, "density_g_cm3": 6.591, "optical_permittivity_zz": 4.116, "gap_ev": {"r2scan": 4.543, "hse06": 5.732, "dielectric_dependent_pbe0": 6.428, "dielectric_dependent_pbe0_with_vibrations": 6.025}, "cations": {"Hf": {"anions_around": 6.389, "median_bond_angstrom": 2.104}, "Sc": {"anions_around": 5.667, "median_bond_angstrom": 2.084}}, "largest_force_left_ev_angstrom": 0.047, "structure_from_learned_potential": {"lattice_angstrom": [[10.849, 0.0, 0.0], [0.0, 10.849, 0.0], [0.0, 0.0, 10.849]], "sites_fractional": [["O", 0.8579, 0.7753, 0.0195], ["Hf", 0.1279, 0.039, 0.8901], ["Hf", 0.3501, 0.8573, 0.9855], ["O", 0.0599, 0.975, 0.352], ["O", 0.9484, 0.7567, 0.2456], ["O", 0.061, 0.2578, 0.4346], ["O", 0.8593, 0.8024, 0.5022], ["Hf", 0.8651, 0.9603, 0.959], ["O", 0.1716, 0.6989, 0.3996], ["O", 0.6212, 0.0527, 0.6433], ["Sc", 0.4148, 0.1691, 0.8546], ["O", 0.2512, 0.4336, 0.8094], ["O", 0.7288, 0.2678, 0.481], ["O", 0.2808, 0.3701, 0.5677], ["O", 0.8421, 0.5113, 0.2648], ["Hf", 0.2519, 0.6238, 0.2448], ["O", 0.8202, 0.0731, 0.3475], ["O", 0.9838, 0.9081, 0.8245], ["Sc", 0.2191, 0.9758, 0.2404], ["O", 0.1923, 0.4572, 0.333], ["O", 0.6881, 0.99, 0.9074], ["Hf", 0.7968, 0.6764, 0.1832], ["O", 0.5392, 0.4608, 0.9892], ["O", 0.2446, 0.3949, 0.0734], ["Sc", 0.0539, 0.7693, 0.0853], ["O", 0.5889, 0.2217, 0.841], ["O", 0.1277, 0.8599, 0.5754], ["O", 0.272, 0.0209, 0.0565], ["Sc", 0.888, 0.608, 0.8985], ["Sc", 0.9087, 0.2726, 0.5635], ["Hf", 0.9578, 0.101, 0.2242], ["Sc", 0.4952, 0.3848, 0.1742], ["O", 0.4121, 0.1733, 0.6726], ["O", 0.2104, 0.8697, 0.8624], ["O", 0.9469, 0.6638, 0.7132], ["O", 0.4599, 0.2193, 0.0407], ["O", 0.0276, 0.3061, 0.7014], ["Hf", 0.6505, 0.1447, 0.3297], ["O", 0.4395, 0.9942, 0.8826], ["O", 0.4237, 0.5615, 0.1971], ["O", 0.5159, 0.2015, 0.4578], ["Sc", 0.9165, 0.2917, 0.8451], ["Hf", 0.1719, 0.5147, 0.9591], ["O", 0.2245, 0.8053, 0.1575], ["Sc", 0.0905, 0.0462, 0.5454], ["Sc", 0.4854, 0.6349, 0.0211], ["Hf", 0.5596, 0.9032, 0.7701], ["O", 0.1517, 0.1551, 0.2188], ["Sc", 0.7682, 0.9676, 0.5357], ["Sc", 0.2033, 0.2724, 0.713], ["O", 0.6047, 0.9772, 0.4184], ["Hf", 0.3088, 0.7532, 0.5258], ["O", 0.9819, 0.4452, 0.9363], ["O", 0.5291, 0.4109, 0.7019], ["Sc", 0.011, 0.4203, 0.3326], ["Sc", 0.5209, 0.8836, 0.2668], ["O", 0.8156, 0.0833, 0.0961], ["O", 0.4947, 0.7611, 0.867], ["O", 0.3086, 0.6502, 0.9849], ["O", 0.104, 0.591, 0.1378], ["Sc", 0.0178, 0.8033, 0.4105], ["Hf", 0.6436, 0.1459, 0.0263], ["O", 0.7056, 0.8289, 0.6815], ["Sc", 0.3585, 0.5021, 0.6697], ["O", 0.91, 0.0785, 0.58], ["Hf", 0.2788, 0.2203, 0.0983], ["O", 0.4823, 0.808, 0.1026], ["Sc", 0.8137, 0.3851, 0.1185], ["Hf", 0.6015, 0.2392, 0.6354], ["O", 0.7678, 0.5552, 0.042], ["Hf", 0.7839, 0.6765, 0.6269], ["Hf", 0.4303, 0.0466, 0.5137], ["Hf", 0.0965, 0.7703, 0.7461], ["O", 0.6809, 0.5936, 0.5012], ["O", 0.4209, 0.6061, 0.5321], ["O", 0.4224, 0.8843, 0.615], ["O", 0.3675, 0.2768, 0.2599], ["Hf", 0.2473, 0.2886, 0.406], ["O", 0.6658, 0.2759, 0.1818], ["O", 0.1551, 0.0849, 0.7157], ["Sc", 0.7414, 0.4454, 0.4171], ["O", 0.9642, 0.1278, 0.9077], ["O", 0.9135, 0.4459, 0.4858], ["O", 0.0243, 0.9652, 0.0837], ["O", 0.7613, 0.3025, 0.9627], ["Hf", 0.6473, 0.4146, 0.8475], ["O", 0.9408, 0.2886, 0.2099], ["O", 0.5846, 0.0472, 0.1811], ["O", 0.649, 0.73, 0.2706], ["O", 0.5811, 0.4455, 0.3266], ["O", 0.3716, 0.9807, 0.3414], ["O", 0.2317, 0.2021, 0.9049], ["O", 0.3992, 0.7468, 0.3511], ["Sc", 0.5291, 0.6143, 0.3759], ["O", 0.0669, 0.6757, 0.9159], ["O", 0.7387, 0.5674, 0.7856], ["O", 0.256, 0.1191, 0.4893], ["O", 0.2404, 0.6644, 0.6784], ["O", 0.7726, 0.3096, 0.7143]]}, "structure_after_r2scan": {"lattice_angstrom": [[10.983, -0.28, 0.198], [-0.28, 10.804, 0.047], [0.198, 0.047, 10.691]], "sites_fractional": [["O", 0.8544, 0.7751, 0.0193], ["Hf", 0.1129, 0.0407, 0.8773], ["Hf", 0.3434, 0.8672, 0.0043], ["O", 0.0559, 0.9725, 0.3515], ["O", 0.9424, 0.7596, 0.2461], ["O", 0.0737, 0.2393, 0.4539], ["O", 0.8638, 0.8111, 0.5053], ["Hf", 0.8565, 0.9601, 0.9554], ["O", 0.1739, 0.6982, 0.3971], ["O", 0.6211, 0.0547, 0.6405], ["Sc", 0.4147, 0.1671, 0.8513], ["O", 0.2475, 0.444, 0.8194], ["O", 0.7395, 0.2649, 0.4727], ["O", 0.2884, 0.3738, 0.5721], ["O", 0.8485, 0.5122, 0.2516], ["Hf", 0.2632, 0.6248, 0.2356], ["O", 0.8241, 0.0656, 0.3483], ["O", 0.9823, 0.9057, 0.82], ["Sc", 0.2301, 0.9872, 0.2714], ["O", 0.2037, 0.4601, 0.3314], ["O", 0.6866, 0.9883, 0.9049], ["Hf", 0.7925, 0.675, 0.182], ["O", 0.5312, 0.4647, 0.979], ["O", 0.2026, 0.38, 0.0788], ["Sc", 0.0542, 0.7769, 0.0898], ["O", 0.5884, 0.2194, 0.831], ["O", 0.1311, 0.8644, 0.5737], ["O", 0.3038, 0.0259, 0.0962], ["Sc", 0.883, 0.6123, 0.8986], ["Sc", 0.9174, 0.2782, 0.5558], ["Hf", 0.9609, 0.098, 0.2187], ["Sc", 0.5107, 0.3829, 0.1707], ["O", 0.4119, 0.1681, 0.6676], ["O", 0.2065, 0.879, 0.8767], ["O", 0.9474, 0.6695, 0.7112], ["O", 0.4642, 0.2267, 0.0372], ["O", 0.0266, 0.3238, 0.7027], ["Hf", 0.6603, 0.1393, 0.3253], ["O", 0.4481, 0.9971, 0.8954], ["O", 0.4289, 0.5465, 0.191], ["O", 0.526, 0.198, 0.4488], ["Sc", 0.9032, 0.2914, 0.8374], ["Hf", 0.1543, 0.5116, 0.9704], ["O", 0.2166, 0.8155, 0.1684], ["Sc", 0.0854, 0.0554, 0.5358], ["Sc", 0.4745, 0.6338, 0.0168], ["Hf", 0.5498, 0.8994, 0.7673], ["O", 0.1507, 0.156, 0.2247], ["Sc", 0.7699, 0.9711, 0.5338], ["Sc", 0.1956, 0.2871, 0.7204], ["O", 0.602, 0.9727, 0.418], ["Hf", 0.3124, 0.7591, 0.5137], ["O", 0.9643, 0.4419, 0.9479], ["O", 0.5286, 0.4099, 0.6981], ["Sc", 0.0244, 0.4435, 0.2951], ["Sc", 0.5213, 0.8721, 0.2718], ["O", 0.812, 0.0787, 0.0962], ["O", 0.4746, 0.7554, 0.8645], ["O", 0.2922, 0.6449, 0.0201], ["O", 0.0897, 0.5852, 0.1555], ["Sc", 0.0225, 0.7972, 0.4122], ["Hf", 0.6359, 0.1394, 0.0223], ["O", 0.6965, 0.8281, 0.6814], ["Sc", 0.3652, 0.513, 0.6751], ["O", 0.9077, 0.0832, 0.5855], ["Hf", 0.2805, 0.2218, 0.1017], ["O", 0.4762, 0.8037, 0.1042], ["Sc", 0.8255, 0.3835, 0.1058], ["Hf", 0.6065, 0.24, 0.6285], ["O", 0.7594, 0.5511, 0.0417], ["Hf", 0.784, 0.6835, 0.629], ["Hf", 0.4321, 0.0451, 0.5177], ["Hf", 0.1027, 0.7709, 0.7444], ["O", 0.6956, 0.589, 0.5006], ["O", 0.437, 0.6266, 0.5464], ["O", 0.4199, 0.8871, 0.628], ["O", 0.3682, 0.2844, 0.2571], ["Hf", 0.2478, 0.2945, 0.4088], ["O", 0.6712, 0.2702, 0.1787], ["O", 0.1501, 0.0997, 0.7047], ["Sc", 0.7568, 0.4447, 0.4108], ["O", 0.9544, 0.1289, 0.8958], ["O", 0.9328, 0.4432, 0.4604], ["O", 0.0239, 0.9731, 0.0716], ["O", 0.7506, 0.301, 0.9569], ["Hf", 0.6426, 0.4149, 0.8434], ["O", 0.945, 0.2872, 0.2075], ["O", 0.5759, 0.0417, 0.1826], ["O", 0.6479, 0.7309, 0.273], ["O", 0.5968, 0.4463, 0.3233], ["O", 0.3643, 0.9267, 0.3808], ["O", 0.2346, 0.191, 0.9089], ["O", 0.401, 0.7163, 0.3415], ["Sc", 0.5372, 0.6039, 0.3825], ["O", 0.063, 0.6742, 0.9209], ["O", 0.7362, 0.5734, 0.7877], ["O", 0.2664, 0.1104, 0.4587], ["O", 0.2388, 0.6681, 0.6749], ["O", 0.7736, 0.3193, 0.704]]}, "run_times": ["r²SCAN and HSE06 on the channel's crystal in our DFT code (4 atoms): 11 s on 16 vCPUs (Intel Xeon).", "melt, quench and vibrations of the glass with PET-MAD, 6 runs (99 atoms): 1,914 to 2,050 s each on 4 vCPUs (AMD EPYC).", "r²SCAN relaxation of the glass in our DFT code, 6 runs (99 atoms): 105 to 473 s each on 16 vCPUs (AMD EPYC, Intel Xeon).", "levels of the glass in our DFT code, once with HSE06 and twice with dielectric-dependent PBE0, 6 runs (99 atoms): 345 to 867 s each on 16 vCPUs (AMD EPYC, Intel Xeon).", "melt and quench of the insulator on the channel with PET-MAD, 10 runs (287 atoms): 755 to 1,766 s each on 16 vCPUs (AMD EPYC, Intel Xeon).", "r²SCAN relaxation of the stack in our DFT code, 10 runs (377 atoms): 460 to 949 s each on 16 vCPUs (AMD EPYC, Intel Xeon)."]}